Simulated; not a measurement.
{"formula": "AgSb3S5", "space_group": "C2/m", "property": "large polarons", "method": {"name": "r²SCAN, by Fröhlich's model and Feynman's solution of it, from the band masses, the Born charges and the vibrations at Γ", "program": "dft", "known_error": "In our tests on six simple semiconductors and halides, the electrons' coupling lay within 20% of the value that follows from measurements in five (listed by Devreese, arXiv:cond-mat/0004497) and was half of it in CuCl (whose measured phonon we took from memory), and holes, edges of d or f bands and compounds of Pb, Bi or Po weren't tested."}, "notes": ["The values leave out spin–orbit coupling.", "The remaining notes are on the crystal's structure and ground state.", "r²SCAN puts Cu's and Ag's filled d levels too high, so such a compound's gap is typically 0.6 to 1.1 eV too narrow, and can close."], "caution": "Some of these results are doubtful; see the notes after them.", "structure": {"cell": {"a": 13.368, "b": 3.936, "c": 16.307, "beta": 96.68}, "sites": [["Ag", "2a", 0, 0, 0], ["Ag", "2d", 0, 0.5, 0.5], ["Sb", "4i", 0.0201, 0, 0.2871], ["Sb", "4i", 0.2449, 0, 0.613], ["Sb", "4i", 0.285, 0, 0.1057], ["S", "4i", 0.0748, 0, 0.863], ["S", "4i", 0.145, 0, 0.4413], ["S", "4i", 0.3452, 0, 0.9671], ["S", "4i", 0.3515, 0, 0.7538], ["S", "4i", 0.4051, 0, 0.3528]], "relaxed_in": "r²SCAN", "starting_structure": "a guess, made by putting other elements into another crystal's structure, and relaxing or resizing it with learned potentials"}, "values": {"electron_frohlich_coupling": null, "electron_polaron_binding_meV": null, "electron_polaron_mass_m_e": null, "hole_frohlich_coupling": null, "hole_polaron_binding_meV": null, "hole_polaron_mass_m_e": null, "mean_longitudinal_polar_phonon_meV": null}, "ground_state": {"method": "r²SCAN", "program": "dft", "energy_above_hull_meV_per_atom": 35, "magnetic_order": "none"}, "notes_on_the_results": {"notes": ["A vibration at Γ is imaginary, at 64i cm⁻¹, so the crystal would distort. That vibration's kinetic energy is 76% S and 23% Sb. The model can't be solved with that vibration. ε∞, which doesn't depend on the vibrations, is 16.15."]}, "run_times": {"this_property": ["r²SCAN DFPT Γ-point phonons, permittivity and Born charges with their ground state (18 atoms, 120 k-points, further k-points of its own for the field's response): 7.3 min on 16 vCPUs (Intel Xeon).", "r²SCAN single point with band energies, 5 runs (18 atoms, 54 k-points): from 14 s (bands at 22 k-points) to 28 s (bands at 196 k-points) on 16 vCPUs (Intel Xeon), summing to 98 s.", "Together these used 2.4 vCPU-hours."]}}